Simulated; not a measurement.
{"formula": "K4HgF6", "space_group": "R-3c", "property": "electric field gradients and quadrupole couplings", "method": {"name": "r²SCAN", "program": "dft", "known_error": "These runs use's own PAW data, which differ from the ground state's."}, "notes": ["The gradients are for atoms at rest. Vzz is the tensor's principal value of largest size. A coupling is the size of eQVzz/h, for the isotope's tabulated quadrupole moment Q (Stone, IAEA, INDC(NDS)-0833, 2021). A site's number counts its element's sites in the structure's order.", "Spin–orbit coupling is left out, which can move the gradients at and beside Hg. In our tests it moved some heavy elements' by next to nothing, and Bi's in Bi₂Se₃ by over half.", "We haven't compared a gradient at Hg with measurement, so the known error doesn't cover it.", "The remaining notes are on the crystal's structure and ground state.", "The gap of a halide in r²SCAN is typically 25 to 35% too narrow, by our tests."], "structure": {"cell": {"a": 10.325, "c": 12.816}, "sites": [["K", "6a", 0, 0, 0.25], ["K", "18e", 0.3668, 0, 0.25], ["Hg", "6b", 0, 0, 0], ["F", "36f", 0.0284, 0.1927, 0.3943]], "relaxed_in": "r²SCAN", "starting_structure": "a calculated one from the Alexandria database"}, "values": {"sites": {"K1": {"Vzz_1e21_V_per_m2": -2.61, "asymmetry": 0.0, "isotope": "39K", "quadrupole_coupling_size_MHz": 3.8, "highest_NQR_line_MHz": 1.9}, "K2": {"Vzz_1e21_V_per_m2": -0.72, "asymmetry": 0.06, "isotope": "39K", "quadrupole_coupling_size_MHz": 1.05, "highest_NQR_line_MHz": 0.526}, "Hg": {"Vzz_1e21_V_per_m2": -0.72, "asymmetry": 0.0, "Vzz_axis": "along c", "isotope": "201Hg", "quadrupole_coupling_size_MHz": 6.78, "highest_NQR_line_MHz": 3.39}, "F": {"Vzz_1e21_V_per_m2": 6.24, "asymmetry": 0.13}}}, "ground_state": {"method": "r²SCAN", "program": "dft", "energy_above_hull_meV_per_atom": 11, "magnetic_order": "none"}, "run_times": {"this_property": ["r²SCAN single point with electric field gradients (22 atoms, 108 k-points): 46 s on 4 vCPUs (Intel Xeon)."]}}